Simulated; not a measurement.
{"material": "amorphous SiO₂/largely crystalline HfO₂ with an oxide layer of W", "family": "dipole layers between amorphous silica and largely crystalline hafnia", "design": {"dopant": "W", "codopant": null, "share": 50}, "added_cations_1e14_per_cm2": {"W": 7.26}, "method": "Learned potentials made this structure. NEP89 quenched the two films, and PET-MAD relaxed them, and then, with every mass set to 25 u, melted the middle of the stack at 5000 K, held it at 3200 K for 4.5 ps, cooled it to 1400 K in 9 ps and then to 100 K, and relaxed it. r²SCAN at 500 eV (PAW, Γ point, dipole correction) then relaxed it for up to 12 steps, towards 0.12 eV/Å. Atoms tagged 0 stayed where the potentials put them, and those tagged 2 moved as one body. The undoped stacks' and crystalline oxides' values were calculated beforehand in the DFT code, with the same PAW files. A threshold shift is the vacuum step of a blank, which is the same stack with a layer of HfO₂, less this stack's.", "check_against_measurements": "This method missed its check: for six elements, differences between mean shifts were 0.32 V off, where 0.25 was allowed and predicting no change gives 0.44. That supports a large change's direction, and not its size. The other quantities are unchecked. No measured shift was compared for W.", "limits": "There is no silicon channel, gate metal or fixed charge, and the layer was put at the interface by hand. The potentials have no explicit long-range electrostatics. PET-MAD's energies favour large dipoles more than r²SCAN's do, so it probably exaggerates differences between layers. The slab's free faces can set its gap. The melt's height is fixed by an assumed volume for each oxide, which the added thickness mostly repeats.", "note": "This is one small glass. Its step scatters from glass to glass by 0.6 to 1.2 V, depending on the layer, so only the mean of many is a prediction. A state's shares are as the DFT code divides it among the atoms, and another division would give other shares.", "zero_of_the_shifts": "The blank only adds HfO₂ to HfO₂, which should shift nothing, yet its vacuum step lies 0.26 ± 0.05 V from that of the stack with no layer, for an unknown cause. So the zero of these shifts is unsure by about that much, and those from the blank were mostly more negative than the measured ones. This layer's mean shift is negative from the blank and positive from the stack with no layer, so the calculation doesn't show which way it moves a threshold.", "threshold_shift_of_all_cells_V": {"mean": -0.239, "standard_error": 0.08, "cells": 127, "mean_from_the_stack_with_no_layer": 0.022}, "r2SCAN": {"vacuum_step_hafnia_less_silica_eV": 0.221, "slab_gap_eV": 1.237, "highest_filled_state_shares": {"O": 0.96, "Si": 0.0, "Hf": 0.04, "W": 0.0}, "lowest_empty_state_shares": {"O": 0.39, "Si": 0.04, "Hf": 0.0, "W": 0.58}, "threshold_shift_V": -2.166, "largest_force_left_eV_per_angstrom": 0.159, "dopants": {"W": {"effective_coordination_number": 4.5, "oxygen_bond_angstrom": 1.836, "share_of_its_oxygens_on_Si": 0.12, "share_of_its_oxygens_on_Hf": 0.65}}, "Si_O_Si_bridges": 45, "oxygens_on_one_Si": 6, "O_O_bonds": 0}, "structure_from_the_learned_potentials": {"cell_angstrom": [10.5, 10.5, 31.0], "elements": "O O O O O Si Si O Si Si Si Si O O O O O O Si O O O Si O Si Si O Si Si O O O O O O Si O O O O Si O O O O Si Si Si O O O Si Si Si O O O O O O O Si O O O Si O O Si Si O O Hf Hf O Hf Hf O Hf O O O O O Hf O O O O Hf O O Hf Hf Hf Hf Hf O Hf O O Hf Hf O O O O O O O O Hf O O Hf O Hf O O O O O Hf O O Hf O O O O O Hf O O O O Hf O Hf O O O Hf O W O W W O O O O O W O W O O O O O O W O O O W O O O O O O W O O", "tags": "11100010101011010011110001001100010111001110101101010011110111000111000021212112221112111112212111112221211122222222222121111112212221112112122211111111111111111111111111111111", "positions_angstrom": [[7.632, 0.544, 10.168], [1.24, 7.824, 9.825], [10.105, 8.073, 12.59], [3.056, 2.138, 5.391], [9.836, 2.84, 7.684], [6.588, 8.017, 8.641], [9.262, 6.733, 12.153], [6.633, 6.939, 7.437], [2.75, 8.24, 9.413], [5.746, 5.693, 6.949], [5.133, 3.943, 11.283], [9.728, 3.36, 6.13], [9.636, 9.349, 10.318], [4.732, 2.998, 12.542], [7.892, 8.933, 8.486], [4.046, 9.256, 13.248], [4.562, 0.267, 6.558], [6.863, 2.815, 7.624], [6.447, 6.564, 11.471], [2.512, 2.012, 11.616], [7.753, 2.358, 12.149], [6.529, 7.201, 10.004], [1.737, 2.535, 6.225], [1.404, 1.349, 7.301], [3.181, 6.99, 6.804], [0.579, 6.363, 10.017], [0.522, 5.616, 8.633], [4.098, 9.515, 7.425], [9.982, 9.548, 11.877], [5.187, 7.586, 19.664], [2.936, 9.624, 8.577], [5.341, 8.984, 8.314], [10.031, 4.957, 6.255], [0.82, 10.477, 11.953], [1.696, 6.51, 6.403], [1.047, 1.465, 11.34], [3.518, 8.478, 10.79], [2.777, 6.84, 12.751], [3.284, 7.019, 8.439], [5.412, 4.876, 8.31], [5.476, 9.946, 13.719], [0.562, 1.622, 9.814], [6.427, 4.931, 11.486], [1.871, 3.975, 6.993], [3.878, 4.969, 11.074], [6.883, 3.196, 6.029], [2.636, 5.37, 12.061], [3.172, 2.693, 12.982], [3.531, 8.483, 6.302], [0.676, 7.789, 15.349], [0.426, 2.668, 5.269], [3.837, 7.984, 12.284], [5.512, 3.273, 8.424], [0.095, 1.511, 8.256], [9.571, 6.464, 10.592], [7.721, 7.066, 12.317], [1.333, 5.446, 11.112], [9.402, 5.213, 12.862], [6.562, 4.777, 5.9], [6.15, 0.144, 12.383], [8.769, 10.46, 12.44], [8.636, 10.08, 9.288], [9.449, 0.382, 8.159], [4.343, 6.039, 6.224], [8.344, 2.953, 5.422], [7.509, 0.721, 11.782], [5.442, 2.969, 10.012], [5.224, 7.221, 12.2], [0.892, 5.282, 7.095], [4.426, 1.811, 6.182], [4.299, 2.592, 7.605], [5.72, 2.302, 5.334], [7.384, 1.832, 25.301], [0.05, 0.611, 21.444], [2.131, 0.688, 25.72], [0.17, 3.879, 21.494], [3.884, 1.839, 25.3], [4.161, 5.554, 20.879], [5.83, 1.491, 18.939], [2.128, 5.942, 25.728], [0.381, 3.092, 23.722], [9.131, 8.382, 25.67], [8.772, 4.684, 22.064], [0.596, 9.028, 20.503], [3.53, 0.763, 15.876], [5.636, 0.688, 25.724], [2.064, 4.352, 22.115], [7.704, 1.376, 17.971], [2.276, 4.454, 19.216], [7.532, 3.051, 21.563], [6.767, 1.262, 20.909], [0.379, 5.617, 23.914], [3.879, 7.092, 25.298], [2.15, 2.442, 18.786], [9.132, 9.75, 24.191], [3.291, 6.189, 19.125], [7.35, 9.831, 20.992], [5.721, 3.919, 22.114], [10.187, 9.404, 18.767], [2.89, 1.768, 14.224], [9.129, 5.94, 25.731], [0.38, 1.835, 25.301], [5.633, 9.753, 24.195], [5.742, 9.25, 21.985], [5.631, 5.944, 25.727], [2.098, 10.403, 21.971], [6.415, 8.754, 14.292], [1.104, 2.292, 20.676], [7.384, 0.367, 23.903], [5.631, 3.13, 25.675], [9.132, 3.127, 25.683], [2.13, 9.756, 24.192], [2.128, 8.383, 25.664], [0.38, 8.343, 23.711], [7.382, 7.089, 25.3], [0.38, 0.37, 23.905], [9.131, 4.499, 24.209], [7.391, 3.09, 23.722], [5.627, 8.384, 25.67], [1.685, 0.219, 19.123], [3.882, 8.344, 23.712], [9.11, 2.986, 14.529], [3.858, 3.679, 21.436], [2.977, 7.812, 20.981], [9.358, 2.134, 22.027], [4.96, 9.036, 18.247], [6.963, 6.656, 21.548], [7.386, 8.339, 23.714], [3.88, 5.616, 23.915], [2.958, 9.314, 16.159], [3.885, 0.37, 23.908], [5.631, 4.504, 24.206], [2.133, 3.13, 25.675], [4.778, 0.437, 17.534], [9.037, 9.936, 22.092], [2.872, 2.203, 17.026], [0.379, 7.091, 25.297], [7.806, 5.697, 19.151], [4.983, 7.383, 21.59], [9.13, 0.683, 25.721], [10.249, 5.842, 20.6], [7.383, 5.616, 23.914], [2.128, 4.503, 24.204], [3.883, 3.092, 23.718], [9.065, 2.478, 18.38], [0.034, 2.527, 12.18], [6.476, 4.516, 17.932], [9.12, 3.372, 12.9], [5.554, 7.939, 16.673], [5.863, 6.077, 14.359], [6.648, 3.437, 19.572], [6.936, 5.721, 16.632], [5.214, 0.533, 14.833], [1.839, 7.943, 16.8], [5.788, 3.035, 17.26], [2.497, 9.526, 20.407], [0.61, 7.567, 18.11], [4.017, 2.402, 19.863], [2.752, 6.431, 16.917], [8.422, 3.834, 17.425], [2.965, 8.325, 18.554], [6.535, 9.935, 19.142], [8.512, 6.433, 20.567], [8.635, 8.19, 20.065], [9.451, 0.566, 19.682], [8.632, 8.939, 17.382], [6.631, 7.204, 15.379], [9.146, 10.187, 14.88], [8.497, 7.393, 15.156], [4.101, 10.207, 19.98], [9.183, 3.361, 19.949], [2.458, 4.174, 13.132], [4.924, 5.346, 18.305], [9.573, 8.86, 15.842], [0.227, 2.25, 17.799], [0.464, 9.746, 16.885]]}, "structure_after_r2SCAN": {"cell_angstrom": [10.5, 10.5, 31.0], "elements": "O O O O O Si Si O Si Si Si Si O O O O O O Si O O O Si O Si Si O Si Si O O O O O O Si O O O O Si O O O O Si Si Si O O O Si Si Si O O O O O O O Si O O O Si O O Si Si O O Hf Hf O Hf Hf O Hf O O O O O Hf O O O O Hf O O Hf Hf Hf Hf Hf O Hf O O Hf Hf O O O O O O O O Hf O O Hf O Hf O O O O O Hf O O Hf O O O O O Hf O O O O Hf O Hf O O O Hf O W O W W O O O O O W O W O O O O O O W O O O W O O O O O O W O O", "tags": "11100010101011010011110001001100010111001110101101010011110111000111000021212112221112111112212111112221211122222222222121111112212221112112122211111111111111111111111111111111", "positions_angstrom": [[7.67, 0.54, 10.208], [1.295, 7.816, 9.867], [10.172, 8.075, 12.588], [3.056, 2.138, 5.391], [9.836, 2.84, 7.684], [6.588, 8.017, 8.641], [9.308, 6.747, 12.16], [6.633, 6.939, 7.437], [2.796, 8.244, 9.441], [5.746, 5.693, 6.949], [5.166, 3.968, 11.284], [9.728, 3.36, 6.13], [9.655, 9.348, 10.325], [4.785, 3.043, 12.555], [7.892, 8.933, 8.486], [4.133, 9.271, 13.273], [4.562, 0.267, 6.558], [6.863, 2.815, 7.624], [6.482, 6.582, 11.495], [2.549, 2.009, 11.713], [7.814, 2.361, 12.184], [6.507, 7.236, 10.024], [1.737, 2.535, 6.225], [1.404, 1.349, 7.301], [3.181, 6.99, 6.804], [0.616, 6.356, 10.027], [0.522, 5.616, 8.633], [4.098, 9.515, 7.425], [10.022, 9.551, 11.887], [5.426, 7.894, 19.915], [2.936, 9.624, 8.577], [5.341, 8.984, 8.314], [10.031, 4.957, 6.255], [0.856, 10.486, 11.93], [1.696, 6.51, 6.403], [1.094, 1.484, 11.351], [3.626, 8.469, 10.786], [2.798, 6.878, 12.717], [3.284, 7.019, 8.439], [5.412, 4.876, 8.31], [5.548, 9.976, 13.797], [0.609, 1.632, 9.81], [6.473, 4.945, 11.471], [1.871, 3.975, 6.993], [3.914, 4.994, 11.065], [6.883, 3.196, 6.029], [2.674, 5.393, 12.06], [3.239, 2.736, 13.055], [3.531, 8.483, 6.302], [0.868, 8.007, 15.642], [0.426, 2.668, 5.269], [3.908, 8.002, 12.314], [5.512, 3.273, 8.424], [0.095, 1.511, 8.256], [9.612, 6.479, 10.594], [7.772, 7.1, 12.3], [1.373, 5.424, 11.1], [9.451, 5.225, 12.863], [6.562, 4.777, 5.9], [6.194, 0.168, 12.428], [8.817, 10.451, 12.478], [8.646, 10.074, 9.303], [9.449, 0.382, 8.159], [4.343, 6.039, 6.224], [8.344, 2.953, 5.422], [7.555, 0.719, 11.832], [5.456, 2.982, 10.011], [5.265, 7.173, 12.286], [0.892, 5.282, 7.095], [4.426, 1.811, 6.182], [4.299, 2.592, 7.605], [5.72, 2.302, 5.334], [7.637, 2.216, 25.503], [0.347, 0.949, 21.577], [2.384, 1.073, 25.922], [0.43, 4.209, 21.698], [4.136, 2.223, 25.503], [4.381, 5.926, 21.158], [6.072, 1.727, 19.215], [2.381, 6.327, 25.93], [0.634, 3.476, 23.924], [9.384, 8.766, 25.872], [8.951, 5.037, 22.235], [0.935, 9.555, 20.529], [3.797, 1.059, 16.105], [5.889, 1.073, 25.926], [2.31, 4.692, 22.326], [7.941, 1.665, 18.197], [2.576, 4.861, 19.454], [7.77, 3.321, 21.781], [7.043, 1.518, 21.161], [0.632, 6.002, 24.116], [4.132, 7.477, 25.5], [2.455, 2.867, 18.924], [9.385, 10.134, 24.394], [3.577, 6.596, 19.407], [7.583, 10.06, 21.314], [5.972, 4.241, 22.298], [10.136, 9.53, 19.017], [3.043, 1.9, 14.366], [9.382, 6.325, 25.933], [0.633, 2.219, 25.503], [5.885, 10.138, 24.398], [5.925, 9.593, 22.252], [5.884, 6.329, 25.93], [2.412, 10.806, 22.097], [6.524, 8.82, 14.349], [1.357, 2.673, 20.831], [7.636, 0.751, 24.105], [5.883, 3.515, 25.878], [9.385, 3.511, 25.886], [2.383, 10.14, 24.394], [2.381, 8.768, 25.866], [0.633, 8.728, 23.913], [7.635, 7.474, 25.502], [0.633, 0.755, 24.108], [9.384, 4.884, 24.411], [7.643, 3.474, 23.924], [5.88, 8.769, 25.872], [2.29, 0.782, 19.283], [4.135, 8.729, 23.914], [9.228, 2.986, 14.55], [4.105, 4.022, 21.644], [3.236, 8.23, 21.131], [9.638, 2.479, 22.22], [5.404, 9.269, 18.464], [7.15, 7.046, 21.801], [7.639, 8.723, 23.916], [4.133, 6.001, 24.117], [2.968, 9.745, 16.309], [4.137, 0.755, 24.11], [5.884, 4.889, 24.408], [2.386, 3.514, 25.878], [5.098, 0.664, 17.723], [9.323, 10.308, 22.274], [3.213, 2.599, 17.172], [0.632, 7.476, 25.5], [8.006, 5.961, 19.45], [5.113, 7.747, 21.895], [9.383, 1.068, 25.924], [10.478, 6.151, 20.82], [7.636, 6.001, 24.116], [2.381, 4.887, 24.407], [4.136, 3.476, 23.921], [9.337, 2.751, 18.584], [0.068, 2.55, 12.167], [6.704, 4.754, 18.178], [9.169, 3.382, 12.926], [5.768, 8.201, 16.814], [6.049, 6.185, 14.576], [6.868, 3.694, 19.795], [7.174, 6.009, 16.884], [5.324, 0.59, 14.893], [2.057, 8.309, 17.093], [6.0, 3.324, 17.449], [2.88, 10.019, 20.488], [0.919, 7.875, 18.456], [4.3, 2.764, 20.056], [3.029, 6.848, 17.122], [8.629, 4.118, 17.661], [3.306, 8.792, 18.711], [6.939, 10.175, 19.395], [8.705, 6.661, 20.876], [8.873, 8.457, 20.357], [9.805, 0.898, 19.774], [8.706, 8.899, 17.512], [6.827, 7.344, 15.555], [9.318, 10.283, 15.007], [8.676, 7.549, 15.222], [4.571, 10.585, 20.231], [9.398, 3.634, 20.149], [2.513, 4.217, 13.146], [5.182, 5.638, 18.581], [9.742, 8.983, 16.02], [0.509, 2.649, 17.973], [0.456, 9.973, 17.188]]}, "run_times": ["melt and quench of 2 cells with the learned potential PET-MAD, 64 runs (176 atoms): 2,266 to 5,828 s each on 4 vCPUs (AMD EPYC, Intel Xeon).", "r²SCAN relaxation, 126 runs (176 atoms): 113 to 816 s each on 16 vCPUs (AMD EPYC, Intel Xeon).", "HSE06 single point, 4 runs (176 atoms): 574 to 992 s each on 16 vCPUs (AMD EPYC, Intel Xeon).", "r²SCAN relaxation (176 atoms): 554 s on 16 vCPUs (AMD EPYC)."]}